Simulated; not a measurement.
{"formula": "CaHf2Pd9", "space_group": "P4/mmm", "property": "orbital make-up of the electronic states", "method": {"name": "r²SCAN, with Löwdin's projections of the states", "program": "our DFT code", "known_error": "In our tests on 61 crystals, our DFT code and VASP agreed within 0.05 eV on a centre and 1 point on a share nine times in ten, but another choice of orbitals often changes a share by 10 to 60% of itself, and typically moves a centre by 0.1 eV, or by 0.3 for an early metal's d and 0.7 for a metal's p."}, "notes": ["Our DFT code projects the states on free atoms' orbitals, made orthogonal by Löwdin's method, and our own script averages over energy, so counts and shares are approximate.", "A shell's centre is the mean energy of the middle 80% of its filled states, over all its element's atoms, and its marks are the means around their 10% and 90% points. Its count includes its share of the bonds, so a formally empty shell has one too.", "Energies are from the Fermi level, and states are counted down to −12 eV, or −17 for Hf 5d. A shell may have gaps between its marks, so its centre is a mean and needn't be a level. Weight in a distant band can pull a mark far out, and the centre too.", "Densities of states are of both spins, and are converged to about 5%, except beside narrow peaks and in dips. Those at the Fermi level are averaged over about 0.1 eV, so beside a steep edge they take in its tail.", "The empty d shell of Ca is projected on for the shares, and not for the counts.", "The d shell of Ca is wide enough to take in part of the neighbours' states, so its weight at the Fermi level can be too high.", "These states are calculated without spin–orbit coupling, which would split Hf 5d."], "caution": "Some of these results are doubtful; see the notes after them.", "values": {"filled_shells": {"Hf 5d": {"electrons_per_atom": 2.7, "centre_eV": -3.18, "lower_mark_eV": -5.0, "upper_mark_eV": -0.7}, "Pd 4d": {"electrons_per_atom": 9.4, "centre_eV": -2.83, "lower_mark_eV": -4.6, "upper_mark_eV": -1.1}}, "states_at_the_fermi_level_per_eV_per_atom": 0.25, "mean_states_per_eV_per_atom_in_ranges_from_the_fermi_level": {"−1.5 to 0 eV": 0.93, "−0.3 to 0 eV": 0.44, "0 to 0.3 eV": 0.19, "0 to 1.5 eV": 0.12}, "shares_at_the_fermi_level_percent": {"Pd 4d": 28, "Hf 5d": 24, "Ca 3d": 7, "the rest": 41}, "states_at_the_fermi_level_per_eV_per_atom_of_its_element": {"Ca 3d": 0.21, "Hf 5d": 0.35, "Pd 4d": 0.093}}, "structure": {"cell": {"a": 4.011, "c": 12.09}, "sites": [["Ca", "1a", 0, 0, 0], ["Hf", "2g", 0, 0, 0.3328], ["Pd", "1c", 0.5, 0.5, 0], ["Pd", "2e", 0, 0.5, 0.5], ["Pd", "2h", 0.5, 0.5, 0.3387], ["Pd", "4i", 0, 0.5, 0.1779]], "relaxed_in": "r²SCAN", "starting_structure": "a calculated one from the Alexandria database"}, "ground_state": {"method": "r²SCAN", "program": "our DFT code", "energy_above_hull_meV_per_atom": 1, "magnetic_order": "none"}, "notes_on_the_results": {"notes": ["Within 1.5 eV of the Fermi level the density of states, per eV and atom and averaged over about 0.1 eV, is highest (1.49) at the lower end of that range. Within 1.5 eV of the Fermi level it is lowest (0.044) at +1.10 eV.", "The rest of the states lies in shells that aren't named, such as most elements' outer s, or in no orbital, as between the atoms. At the Fermi level it is so large that the named shells are a poor description. Most metals' empty p shells aren't projected on, so their neighbours' counts and shares take in part of that weight."]}, "run_times": {"this_property": ["Our DFT code, r²SCAN single point with density of states, 2 runs (12 atoms, 243 k-points, 1,536-point k-mesh for the density of states): 27 to 28 s each on 16 vCPUs (AMD EPYC).", "Of these, the runs added for the analysis of the shells (methods run: r²SCAN) used 7.2 vCPU-minutes.", "Of these, the runs added for the analysis of the Fermi level (methods run: r²SCAN) used 7.5 vCPU-minutes.", "A calculation may also rest on runs that weren't added for it."]}}